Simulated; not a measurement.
{"formula": "CuIn2Te4", "space_group": "C2/m", "property": "Bader charges", "method": {"name": "r²SCAN+rVV10, with Bader's analysis of the density", "program": "our DFT code", "known_error": "In our tests on over 100 crystals, our DFT code's and VASP's mean charges of an element differed by 0.01 e in the median, and by about 0.3 e at most, in perchlorates, where our DFT code's match a calculation with all the electrons."}, "notes": ["Sites are numbered by element in the order of the structure's list, and are given only where an element's atoms differ by 0.05 e or more.", "A Bader charge is not an oxidation state: in a salt it's usually smaller, and in an alloy it also counts how the atoms share the space.", "Our own script averages the atoms' charges, and gives any maximum of the density on a bond between two like atoms of a non-metal or metalloid to those atoms.", "Electrons between the atoms, as in an electride, count as an atom's unless the density has a maximum there.", "The values leave out spin–orbit coupling."], "values": {"mean_charges_e": {"Cu": 0.3, "In": 0.78, "Te": -0.46}, "charges_of_unlike_sites_e": {"Te1": -0.55, "Te2": -0.38}, "mean_basin_volumes_Å3": {"Cu": 15.1, "In": 23.0, "Te": 36.6}}, "structure": {"cell": {"a": 13.455, "b": 4.137, "c": 7.637, "beta": 102.58}, "sites": [["Cu", "2a", 0, 0, 0], ["In", "4i", 0.3129, 0, 0.3449], ["Te", "4i", 0.1095, 0, 0.4051], ["Te", "4i", 0.377, 0, 0.0228]], "relaxed_in": "r²SCAN+rVV10", "starting_structure": "a calculated one from the Alexandria database"}, "ground_state": {"method": "r²SCAN+rVV10", "program": "our DFT code", "energy_above_hull_meV_per_atom": 87, "magnetic_order": "none"}, "run_times": {"this_property": ["Our DFT code, r²SCAN+rVV10 single point with Bader charges (7 atoms, 432 k-points): 17 s on 16 vCPUs (Intel Xeon)."]}}